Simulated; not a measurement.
{"formula": "BiMg2SbO6", "space_group": "R3", "property": "spontaneous polarisation and its reversal", "method": {"name": "r²SCAN, by the Berry phase along a path from a relaxed non-polar structure, at 0 K", "program": "The DFT code, with our own scripts for that structure, the path, the branch and the barrier", "known_error": "In our tests on 22 ferroelectric phases, the polarisation at 0 K was typically 28% from the one measured at finite temperature and usually too high, by half or more in all five with barriers under 5 meV per atom. At worst it was 6.6 times the measured one in SrBi₂Ta₂O₉ and 3.5 times in Sn₂P₂S₆, or 1.9 and 2.3 times other published values, which we took up only after seeing those misses. No measurement tests the barrier or the field."}, "notes": ["The polarisation is the change from the reference, a non-polar structure halfway to the reversed crystal, on the one branch that the Berry phase follows over 7 points of a path from there to the crystal, which are interpolated and not relaxed. It is the charge that this route carries, and one that moves other atoms, or turns whole molecules, can give another size or the opposite sign.", "The reference was relaxed with its symmetry held, and is given with its own axes, origin and order of sites.", "The shifts of the crystal's sites run from the reference to the crystal, and are measured from the mean of the O atoms.", "The ideal field comes from the path's steepest slope of the energy against the polarisation, with the whole crystal turning over at once. Real crystals switch at far lower fields, by moving the walls between domains, if they don't break down first.", "Of four far references that were found, DFT was given only the two that a learned potential, PET-OMat, chose after relaxing each itself. No value here is the potential's.", "References were sought only in the crystal's primitive cell. An antipolar order that needs a larger cell wasn't tried, and could lie far lower, even below the crystal.", "Where a cation has a lone pair, as Pb, Bi and Sn can, r²SCAN can greatly overstate the polar distortion, as it did in PbTiO₃ and Sn₂P₂S₆.", "The values leave out spin–orbit coupling.", "The remaining notes are on the crystal's structure and ground state.", "With spin–orbit coupling a gap in r²SCAN is usually too narrow, so it needn't be nearer the real one than the gap without."], "caution": "Some of these results are doubtful; see the notes after them.", "values": {"spontaneous_polarisation_μC_per_cm2": 81.2, "switching_barrier_upper_bound_meV_per_atom": 112, "polar_well_depth_upper_bound_meV_per_atom": 53.2, "ideal_switching_field_upper_bound_MV_per_cm": 60.2, "its_components_along_the_axes_μC_per_cm2": {"c": -81.2}, "quanta_between_branches_μC_per_cm2": {"c": 193}, "shifts_along_the_polarisation_Å": {"Bi": 0.5, "Mg1": 1.7, "Mg2": 0.18, "Sb": 0.22, "O1": -0.13, "O2": 0.13}, "reference_band_gap_eV": 3.37, "reference_energy_above_the_crystal_meV_per_atom": 53.2, "reference_structure": {"space_group": "R-3", "cell": {"a": 5.518, "c": 14.345}, "sites": [["Bi", "3a", 0, 0, 0], ["Mg", "6c", 0, 0, 0.2962], ["Sb", "3b", 0, 0, 0.5], ["O", "18f", 0.0179, 0.2918, 0.4135]]}}, "structure": {"cell": {"a": 5.369, "c": 14.557}, "sites": [["Bi", "3a", 0, 0, 0], ["Mg", "3a", 0, 0, 0.2142], ["Mg", "3a", 0, 0, 0.7261], ["Sb", "3a", 0, 0, 0.5196], ["O", "9b", 0.0004, 0.344, 0.7901], ["O", "9b", 0.0754, 0.7097, 0.2788]], "relaxed_in": "r²SCAN", "starting_structure": "a calculated one from the Alexandria database"}, "ground_state": {"method": "r²SCAN", "program": "dft", "energy_above_hull_meV_per_atom": 48, "magnetic_order": "none"}, "notes_on_the_results": {"notes": ["The path has a hump, 48% of the way from the crystal to the reference. It may be far smaller or absent on a better path, and another route could be easier. Without the hump, the barrier would be the reference's own height.", "The path has a gap at every point that was calculated.", "Another reference, in space group R32, lies 327 meV per atom above the crystal. Its unrelaxed path's barrier is 327 meV per atom. By that route the polarisation would be 111 μC/cm² along +c, since other atoms end in other places, and so more or less charge is carried across the crystal.", "The search went on to far references, which take a large shear, or a shift of over 1.2 Å for some atom or 0.56 Å as a root mean square. Their paths' values are printed only for comparison, since a real crystal may well not switch by so long a route.", "A far one, in space group R32, lies 274 meV per atom above the crystal. Its unrelaxed path's barrier is 413 meV per atom, and it carries 81.2 μC/cm².", "A far one, in space group P-1, lies 320 meV per atom above the crystal. Its unrelaxed path's barrier is 614 meV per atom, and it carries 17.0 μC/cm².", "The remaining notes are on the crystal's structure and ground state.", "Without spin–orbit coupling, a wide gap in r²SCAN of an oxide of Bi is typically within about 10% of the measured edge of absorption."]}, "run_times": {"this_property": ["r²SCAN relaxation, 4 runs (10 atoms): from 14 s (108 k-points, 7 steps) to 17 s (108 k-points, 10 steps) on 4 vCPUs (AMD EPYC), summing to 59 s.", "r²SCAN relaxation, 2 runs (10 atoms): 7 s (80 k-points, 2 steps) and 14 s (100 k-points, 11 steps) on 16 vCPUs (AMD EPYC).", "r²SCAN single point, 3 runs (10 atoms, 7×7×7 k-mesh): 9 to 14 s each on 4 vCPUs (AMD EPYC), summing to 36 s.", "r²SCAN single point (10 atoms, 336 k-points): 10 s on 16 vCPUs (AMD EPYC).", "r²SCAN single point with band energies, 9 runs (10 atoms): from 8 s (80 k-points, bands at 30 k-points) to 14 s (6×6×6 k-mesh, bands at 112 k-points) on 4 vCPUs (AMD EPYC), summing to 1.7 min.", "r²SCAN single point with band energies (10 atoms, 80 k-points, bands at 294 k-points): 9 s on 16 vCPUs (AMD EPYC).", "r²SCAN single point with Berry-phase polarisation, 32 runs (10 atoms): from 7 s (5×5×5 k-mesh) to 31 s (9×9×9 k-mesh) on 4 vCPUs (AMD EPYC), summing to 9.3 min.", "r²SCAN single point with Berry-phase polarisation (10 atoms, 9×9×9 k-mesh): 11 s on 16 vCPUs (AMD EPYC).", "The learned potential PET-OMat, screening of polarisation-switching paths (10 atoms, 4 paths): 30 s on 4 vCPUs (AMD EPYC).", "Together these used 66 vCPU-minutes."]}}